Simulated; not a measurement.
{"formula": "PrTiGe", "space_group": "P4/nmm", "property": "phonon spectrum", "method": {"name": "harmonic phonons by finite displacements in r²SCAN", "program": "Our DFT code for the forces and phonopy 4.13 for the interpolation, with our own scripts for the force constants and sums", "known_error": "Our tests against measurement had no spectrum whose electrons changed their state."}, "notes": ["Wavevectors q are in the reciprocal axes of the conventional cell.", "Our tests of these vibrations against measurement had no crystal with a partly filled 4f shell in the core.", "The remaining notes are on the crystal's structure and ground state.", "Pr is calculated as trivalent, with its 4f electrons held in the core, so their moment and levels are left out. Its PAW file is pslibrary's, regenerated with an added f projector that was set by agreement with VASP.", "r²SCAN can give a metal moments that are too large, or that the real one lacks, and can choose the wrong order."], "caution": "Some of these results are doubtful; see the notes after them.", "values": {"has_imaginary_modes": null, "highest_frequency_cm-1": null, "mean_frequency_cm-1": null, "zero_point_energy_meV_per_atom": null, "vibrational_entropy_J_per_K_mol_atoms": null, "isochoric_heat_capacity_J_per_K_mol_atoms": null}, "structure": {"origin_choice": 2, "cell": {"a": 4.127, "c": 8.15}, "sites": [["Pr", "2c", 0.25, 0.25, 0.3485], ["Ti", "2a", 0.75, 0.25, 0], ["Ge", "2c", 0.25, 0.25, 0.7816]], "relaxed_in": "r²SCAN", "starting_structure": "a measured one from the Crystallography Open Database"}, "ground_state": {"method": "r²SCAN", "program": "our DFT code", "energy_above_hull_meV_per_atom": 5, "magnetic_order_without_4f_moments": "antiferromagnetic"}, "notes_on_the_results": {"notes": ["The spectrum isn't settled, since shifts of the atoms by about 0.003 Å changed the energy or the moments by more than harmonic forces allow.", "So the following numbers, which the forces give all the same, don't count as values. They may be far off, and show neither that the crystal is stable nor that it would distort. They were found by frozen waves at 8 distinct wavevectors, interpolated by phonopy from a superlattice that is at least 11 Å across. In its magnetic state the force constants repeat in a cell 2 times the primitive one, in which modes are counted. The lowest mode is 53i cm⁻¹ at Γ.", "The modes are counted in a larger cell than the crystal's primitive one, and each wave holds several of the crystal's own. So Γ, the zone's boundary and a wave that doubles the cell are here the larger cell's, and no frequency counts as the crystal's value at one of those. At Γ the optical modes are at 53i, 86, 88, 89, 90, 90, 100, 101, 106, 131, 131, 133, 135, 145, 145, 154, 155, 159, 161, 164, 179, 180, 205, 205, 216, 227, 232, 240, 243, 250, 251, 253 and 253 cm⁻¹. The whole spectrum's top is 262 cm⁻¹.", "On the zone's boundary, where a wave doubles the cell, the lowest mode at each point is 46 cm⁻¹ at q = (0, 0, 1/2), 60 cm⁻¹ at q = (1/4, 1/4, 0), 62 cm⁻¹ at q = (1/4, 1/4, 1/2), 68 cm⁻¹ at q = (1/2, 0, 0) and 70 cm⁻¹ at q = (1/2, 0, 1/2).", "With every imaginary mode, which is 0.3% of all, taken as a real one of the same size, the sums over the zone give a mean frequency of 152 cm⁻¹, a zero-point energy of 28.2 meV per atom, and at 298 K an entropy of 35.7 and a heat capacity of 23.7 J/(K·mol of atoms).", "The remaining notes are on the crystal's structure and ground state.", "The crystal lies 5 meV per atom above another structure of this formula, one built by analogy in space group I4/mmm.", "In its magnetic order, a distortion shifts atoms by up to 0.06 Å, which is averaged out in the structure that is given."]}, "run_times": {"this_property": ["Our DFT code, r²SCAN single point, 53 runs (spin-polarised): from 2.6 min (24 atoms, 216 k-points) to 52 min (48 atoms, 108 k-points) on 16 vCPUs, summing to 17 h.", "phonopy, phonon spectrum and thermal properties from given force constants (12 atoms): 2 s on 4 vCPUs (AMD EPYC).", "Together these used 278 vCPU-hours."]}}